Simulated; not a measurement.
{"series": "Loss of SH from Ti(SH)Z3 as a radical, in the gas", "what_changes": "the ligand Z, which stays", "about": "These values are gathered from the members' own records, and the series may have further members that aren't given here. A pair of members is compared in the methods that have both. The methods disagree on it if two put it in opposite orders, each by more than any stated margin, and it's otherwise too close to tell if one is within that margin. Signs are counted likewise. A percentage is null where the mean size is within the margin. Agreement between methods doesn't show that they're right.", "quantities": [{"quantity": "the reaction's enthalpy at 298 K, in kJ/mol", "methods_and_checks": ["Single points, in Gaussian bases, on PBE0-D3(BJ) structures, with shared vibrational and spin–orbit terms. CCSD(T) is in a triple-zeta basis, with MP2's correction to quadruple zeta. A member may never have been made. The check that follows covers only the members that are marked as within it. On 30 measured transition metals' bond enthalpies (nearly all to F, Cl or methyl, and none of them to Zr or Hf), ωB97M-V is off by a mean of 18 kJ/mol (4.8%), and passes the marks that were set beforehand."], "members": [{"member": "TiCl3(SH) (Z = Cl)", "note": "ωB97M-V's reaction energy is 27 kJ/mol below CCSD(T)'s 282 (both electronic), so the main value is unsure.", "ωB97M-V": 247.0, "PBE0-D3(BJ)": 266.1, "r²SCAN-D4": 295.1, "ωB97M(2)": 277.9, "CCSD(T)": 274.2}, {"member": "Ti(NMe2)3(SH) (Z = NMe2, dimethylamido)", "note": "ωB97M-V's reaction energy is 25 kJ/mol below CCSD(T)'s 379 (both electronic), so the main value is unsure.", "ωB97M-V": 344.2, "PBE0-D3(BJ)": 352.4, "r²SCAN-D4": 368.8, "ωB97M(2)": 370.5, "CCSD(T)": 369.4}, {"member": "Ti(SH)4 (Z = SH, sulfanyl)", "note": "ωB97M-V's reaction energy is 31 kJ/mol below CCSD(T)'s 316 (both electronic), so the main value is unsure.", "ωB97M-V": 276.8, "PBE0-D3(BJ)": 295.2, "r²SCAN-D4": 319.0, "ωB97M(2)": 312.2, "CCSD(T)": 307.7}], "agreement": {"margin": 4.0, "all methods": {"on_each_member's_sign": {"agree": 3, "disagree": 0}, "on_each_pair's_order": {"agree": 3, "disagree": 0}}, "PBE0-D3(BJ) against ωB97M-V": {"on_each_member's_sign": {"agree": 3, "disagree": 0}, "on_each_pair's_order": {"agree": 3, "disagree": 0}, "mean_difference": 15.2, "mean_absolute_difference_as_percent_of_the_mean_size": 5.3, "mean_absolute_difference_in_changes_between_members_as_percent_of_their_mean_size": 11.2}, "r²SCAN-D4 against ωB97M-V": {"on_each_member's_sign": {"agree": 3, "disagree": 0}, "on_each_pair's_order": {"agree": 3, "disagree": 0}, "mean_difference": 38.3, "mean_absolute_difference_as_percent_of_the_mean_size": 13.2, "mean_absolute_difference_in_changes_between_members_as_percent_of_their_mean_size": 24.2}, "ωB97M(2) against ωB97M-V": {"on_each_member's_sign": {"agree": 3, "disagree": 0}, "on_each_pair's_order": {"agree": 3, "disagree": 0}, "mean_difference": 30.9, "mean_absolute_difference_as_percent_of_the_mean_size": 10.7, "mean_absolute_difference_in_changes_between_members_as_percent_of_their_mean_size": 9.4}, "CCSD(T) against ωB97M-V": {"on_each_member's_sign": {"agree": 3, "disagree": 0}, "on_each_pair's_order": {"agree": 3, "disagree": 0}, "mean_difference": 27.8, "mean_absolute_difference_as_percent_of_the_mean_size": 9.6, "mean_absolute_difference_in_changes_between_members_as_percent_of_their_mean_size": 5.9}}}, {"quantity": "the length of the bond that breaks, in Å", "methods_and_checks": ["Relaxed in PBE0-D3(BJ), in the DFT code. On 33 measured gas-phase bond lengths, PBE0-D3(BJ) is off by a mean of 0.009 Å (0.5%), and passes the marks that were set beforehand."], "members": [{"member": "TiCl3(SH) (Z = Cl)", "PBE0-D3(BJ)": 2.254}, {"member": "Ti(NMe2)3(SH) (Z = NMe2, dimethylamido)", "PBE0-D3(BJ)": 2.363}, {"member": "Ti(SH)4 (Z = SH, sulfanyl)", "PBE0-D3(BJ)": 2.269}]}]}